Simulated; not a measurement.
{"formula": "V2O5", "space_group": "C2/m", "property": "dielectric response", "method": {"name": "r²SCAN perturbation theory, at 0 K", "program": "dft"}, "notes": ["The indices and the reflectance, at normal incidence, hold well below the gap and above the vibrations, and the polarisability is by Clausius and Mossotti's relation. A single permittivity is a mean over directions, and the single index and the reflectance follow from the mean electronic permittivity. The principal indices are listed lowest first, and the birefringence is their spread.", "Tensors have x along a and y in the plane of a and b, and a Born tensor is that of the atom at its site's listed position, with a row for each direction of the field. An element's sites are numbered in the structure's order.", "The listed frequencies are harmonic, at Γ and transverse, with each degenerate set given once. Stability away from Γ wasn't calculated.", "The remaining notes are on the crystal's structure and ground state.", "In our tests on thirteen oxides of pentavalent V, the gap in r²SCAN was from 13% narrower than the measured one to 30% wider, and more often wider."], "caution": "Some of these results are doubtful; see the notes after them.", "values": {"static_permittivity": 16.1, "electronic_permittivity": 5.04, "ionic_permittivity": 11.0, "refractive_index": 2.25, "principal_refractive_indices": [1.932, 2.343, 2.429], "birefringence": 0.497, "reflectance_below_the_gap": 0.147, "electronic_polarisability_Å3_per_formula_unit": 12.2, "static_permittivity_tensor": [[22.5, 0, 2.05], [0, 20.6, 0], [2.05, 0, 5.09]], "electronic_permittivity_tensor": [[5.87, 0, 0.27], [0, 5.49, 0], [0.27, 0, 3.77]], "born_charges_e": [{"site": "V", "mean": 5.47, "tensor": [[6.6, 0, 0.59], [0, 6.17, 0], [0.51, 0, 3.64]]}, {"site": "O1", "mean": -3.02, "tensor": [[-7.01, 0, -2.06], [0, -1.03, 0], [-1.28, 0, -1.02]]}, {"site": "O2", "mean": -1.18, "tensor": [[-0.55, 0, -0.26], [0, -0.59, 0], [-0.07, 0, -2.39]]}, {"site": "O3", "mean": -2.79, "tensor": [[-2.54, 0, 0.7], [0, -5.07, 0], [0.19, 0, -0.75]]}], "infrared_active_frequencies_cm-1": [176, 222, 287, 344, 363, 433, 497, 814, 1028], "permittivity_that_each_adds": [0.21, 0.65, 1.41, 1.76, 1.62, 1.52, 2.98, 0.7, 0.18], "other_optical_frequencies_cm-1": [153, 178, 261, 293, 333, 484, 534, 705, 1053], "highest_polar_longitudinal_frequency_cm-1": 1108}, "measured": ["Measured on V2O5 (Pmmn): electronic permittivity 4.", "Measured on V2O5 (layered V2O5 (PDF 41-1426), Pmmn): highest zone-centre phonon 996 cm⁻¹ (powder, operando Raman spectroscopy).", "Measured on V2O5 (Pmmn): highest zone-centre phonon 992 cm⁻¹ (Raman spectroscopy).", "Measured on V2O5 (Pmmn): refractive index 2.42.", "Measured on V2O5 (Pmmn): static permittivity 13.8.", "Measured on V2O5 (Pmmn): static permittivity 13.84."], "structure": {"cell": {"a": 11.46, "b": 3.545, "c": 4.395, "beta": 90.1}, "sites": [["V", "4i", 0.1483, 0, 0.1108], ["O", "2a", 0, 0, 0], ["O", "4i", 0.1456, 0, 0.4688], ["O", "4i", 0.3186, 0, -0.0035]], "relaxed_in": "r²SCAN", "starting_structure": "a calculated one from the Open Quantum Materials Database"}, "ground_state": {"method": "r²SCAN", "program": "dft", "energy_above_hull_meV_per_atom": 13, "magnetic_order": "none"}, "notes_on_the_results": {"notes": ["The k-mesh may be coarse for the vibrations. It wasn't refined further, since a small error in their forces would change the static permittivity by under 4%.", "Light that passes straight through the layers has indices of 2.343 and 2.418, which differ by 0.075.", "For a field straight across the layers the static permittivity is 5.09. Of the 11.0 that the ions add to the mean permittivity, 2.98 comes from the vibration at 497 cm⁻¹ (kinetic energy 85% O and 15% V), 1.76 from that at 344 cm⁻¹ (92% O) and 1.62 from that at 363 cm⁻¹ (70% O and 30% V). The lowest vibration that adds 0.1 or more is at 176 cm⁻¹ (97% O), and adds 0.21. The polar vibrations' mean frequency, weighted by what each adds and taken over inverse squares, is 359 cm⁻¹.", "The lowest optical vibration's kinetic energy is 66% V and 34% O, and the highest one's 75% O and 25% V.", "The structure's symmetry forbids piezoelectricity.", "The remaining notes are on the crystal's structure and ground state.", "The crystal lies 13 meV per atom above another structure of this formula, one from our own calculations in space group P4/n."], "on_the_method": {"known_error": "In our tests against measurements, in r²SCAN, electronic permittivities over 5, in transition metals' compounds, were typically 16% too high (12 crystals), and static ones under 20 in those compounds were 13% off (10, mostly measured at room temperature)."}}, "run_times": {"this_property": ["r²SCAN DFPT Γ-point phonons, permittivity and Born charges with their ground state (7 atoms, 162 k-points, further k-points of its own for the field's response): 14 s on 16 vCPUs (AMD EPYC)."]}}